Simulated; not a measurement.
{"formula": "CrCmPoO6", "space_group": "P-31c", "property": "relaxed structure and formation energy", "method": {"name": "r²SCAN", "program": "dft", "known_error": "On compounds of Pa to Cm in our tests, with or without rVV10, it missed over 50 measured formation enthalpies by 0.07 to 0.08 eV per atom and 147 volumes by 2.2% on average."}, "notes": ["DFT took every step of the relaxation. No distortion of lower symmetry was looked for, except any that an order of spins or orbitals brings, so the crystal may be unstable against one.", "The values with spin–orbit coupling rest on a further run, with no atom moved and the spins started along c. All the others leave it out. With Pa to Cm we haven't tested the coupling's effect on the formation energy against measurement, and it can differ much between functionals and between programs.", "The hull is built from a list of measured and predicted phases of these elements, in the same method. Most of those were relaxed by a learned potential and then loosely by DFT, which in a few left the potential's cell as it was.", "In our tests the cohesive energies of 22 transition metals missed by 0.4 eV per atom on average, and a compound carries its elements' errors in proportion.", "In our tests the cohesive energies of Th to Cm missed by up to 1 eV per atom.", "Without spin–orbit coupling, which lowers free atoms of Tl, Pb, Bi and Po, the cohesive energy is too high.", "The density takes Po's mass number as 209.", "The density takes Cm's mass number as 247.", "Our list of phases has no other structure of this formula, so none was compared.", "Nearly all the compounds of Cm and Po from which the hull is built are copies of like elements' compounds, so a missing competing phase is likelier than usual.", "Its gap is called direct or indirect in the zone of the magnetic cell, which is twice as large as the crystal's primitive cell and folds its bands.", "Without spin–orbit coupling, the gap in r²SCAN of a compound of Pb, Bi or Po can be far wider than the real one, as it is in PbTe and Bi₂Te₃.", "r²SCAN can choose the wrong magnetic order, or give one to a crystal that really has none."], "caution": "Some of these results are doubtful; see the notes after them.", "structure": {"cell": {"a": 5.292, "c": 10.024}, "sites": [["Cr", "2c", "1/3", "2/3", 0.25], ["Cm", "2b", 0, 0, 0], ["Po", "2d", "2/3", "1/3", 0.25], ["O", "12i", -0.0194, 0.3518, 0.6403]], "relaxed_in": "r²SCAN", "before_relaxation": {"source": "a guess, made by putting other elements into another crystal's structure, with its cell estimated from like compounds, by learned potentials and a fit to DFT's volumes", "space_group": "P-31c", "cell": {"a": 5.361, "c": 9.777}, "sites": [["Cr", "2c", "1/3", "2/3", 0.25], ["Cm", "2b", 0, 0, 0], ["Po", "2d", "2/3", "1/3", 0.25], ["O", "12i", 0.0089, 0.3733, 0.6447]]}}, "values": {"formation_energy_eV_per_atom": -2.036, "energy_above_hull_meV_per_atom": 137, "cohesive_energy_eV_per_atom": 4.98, "band_gap_eV": 0.54, "gap_is_direct": true, "least_direct_gap_eV": 0.54, "density_g_per_cm3": 8.25, "volume_Å3_per_atom": 13.51, "magnetic_order": "antiferromagnetic", "kind_of_order_is_decided_in_this_method": true, "net_moment_μB_per_formula_unit": 0.0, "formation_energy_with_spin_orbit_eV_per_atom": -1.948, "band_gap_with_spin_orbit_eV": 0.52, "dimensions_of_bonding": 3, "is_polar": false, "nearest_neighbours_Å": {"Cr–O": 1.95, "Po–O": 2.09, "Cm–O": 2.38}, "neighbours": {"Cr": "6 O at 1.95 Å [CrO₆ octahedron, angles 85 to 92°]", "Cm": "6 O at 2.38 Å [CmO₆ octahedron]", "Po": "6 O at 2.09 Å [PoO₆ octahedron, angles 79 to 95°]", "O": "1 Cr at 1.95 Å, 1 Po at 2.09 Å (Cr–O–Po 98°) and 1 Cm at 2.38 Å"}, "shortest_distances_of_other_pairs_Å": {"Cr–Po": 3.06, "Cr–Cm": 3.95, "Cm–Po": 3.95}, "lowest_mixture_of_other_formulas": [{"formula": "CrCmO4", "space_group": "I4_1/amd", "share_of_atoms": 0.667, "formation_energy_eV_per_atom": -2.714, "structure_is_by_analogy": true}, {"formula": "PoO2", "space_group": "Pbca", "share_of_atoms": 0.333, "formation_energy_eV_per_atom": -1.09, "structure_is_by_analogy": true}], "energy_above_that_mixture_meV_per_atom": 137}, "notes_on_the_results": {"notes": ["Through its 6 O, Cr shares edges with 3 Po, and corners with 6 Cm. Through its 6 O, Cm shares corners with 6 Cr and 6 Po. Through its 6 O, Po shares edges with 3 Cr, and corners with 6 Cm.", "The formation energy is relative to antiferromagnetic bcc Cr, antiferromagnetic distorted double hcp Cm, simple cubic Po and O₂ molecules.", "The PoO₂ in the mixture lies 73 meV per atom below a measured form, which is in space group Fm-3m (COD 1534201).", "The relaxed crystal is itself among the listed phases, one built by analogy with a form of NdCrTeO₆.", "Polonium and curium have no stable isotopes, so this crystal is radioactive.", "A non-collinear magnetic order, of which none was calculated, is likely to be lower.", "Spin–orbit coupling changes the gap by at most a third, and on average narrows the direct gaps by under a third of the least one, so the bands are taken not to be inverted by it. Its band edges weren't searched for again with spin–orbit coupling, so its gap with that may be too wide."]}, "run_times": {"relaxation_and_ground_state": ["r²SCAN single point, 7 runs (18 atoms, spin-polarised): from 33 s to 90 s (both of those: 75 k-points, light settings) on 4 vCPUs (Intel Xeon), summing to 6.3 min.", "r²SCAN single point, 8 runs (spin-polarised): from 31 s (18 atoms, 196 k-points) to 4.0 min (36 atoms, 96 k-points) on 16 vCPUs (Intel Xeon), summing to 11 min.", "r²SCAN relaxation, 4 runs (spin-polarised): from 21 s (18 atoms, 75 k-points, 2 steps) to 9.1 min (36 atoms, 54 k-points, 9 steps) on 16 vCPUs (Intel Xeon), summing to 21 min.", "r²SCAN single point with band energies, 3 runs (36 atoms, spin-polarised): from 47 s (24 k-points, bands at 9 k-points) to 5.0 min (96 k-points, bands at 93 k-points) on 16 vCPUs (Intel Xeon), summing to 7.6 min.", "r²SCAN+SOC single point with band energies (36 atoms, 24 k-points, bands at 9 k-points): 11 min on 16 vCPUs (Intel Xeon).", "Together these used 14 vCPU-hours."]}}